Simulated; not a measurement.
{"material": "amorphous SiO₂/largely crystalline HfO₂ with an oxide layer of 50% Tb and 50% W", "family": "dipole layers between amorphous silica and largely crystalline hafnia", "design": {"dopant": "W", "codopant": "Tb", "share": 50}, "added_cations_1e14_per_cm2": {"Tb": 3.63, "W": 3.63}, "method": "Learned potentials made this structure. NEP89 quenched the two films, and PET-MAD relaxed them, and then, with every mass set to 25 u, melted the middle of the stack at 5000 K, held it at 3200 K for 4.5 ps, cooled it to 1400 K in 9 ps and then to 100 K, and relaxed it. r²SCAN in our DFT code at 500 eV (PAW, Γ point, dipole correction) then relaxed it for up to 12 steps, towards 0.12 eV/Å. Atoms tagged 0 stayed where the potentials put them, and those tagged 2 moved as one body. The undoped stacks' and crystalline oxides' values were calculated beforehand in our DFT code, with the same PAW files. A threshold shift is the vacuum step of a blank, which is the same stack with a layer of HfO₂, less this stack's. The learned potential is poor for open 4f shells, so it melted Y in place of Tb, and only the DFT relaxation tells the two apart. There Tb is trivalent, with its 4f electrons held in the core, so their levels are left out of the gap.", "check_against_measurements": "This method missed its check: for six elements, differences between mean shifts were 0.32 V off, where 0.25 was allowed and predicting no change gives 0.44. That supports a large change's direction, and not its size. The other quantities are unchecked. No measured shift was compared for Tb. No measured shift was compared for W.", "limits": "There is no silicon channel, gate metal or fixed charge, and the layer was put at the interface by hand. The potentials have no explicit long-range electrostatics. PET-MAD's energies favour large dipoles more than r²SCAN's do, so it probably exaggerates differences between layers. The slab's free faces can set its gap. The melt's height is fixed by an assumed volume for each oxide, which the added thickness mostly repeats.", "note": "This is one small glass. Its step scatters from glass to glass by 0.6 to 1.2 V, depending on the layer, so only the mean of many is a prediction. A state's shares are as our DFT code divides it among the atoms, and another division would give other shares.", "caution": "Some of these results are doubtful; see the notes after them.", "zero_of_the_shifts": "The blank only adds HfO₂ to HfO₂, which should shift nothing, yet its vacuum step lies 0.26 ± 0.05 V from that of the stack with no layer, for an unknown cause. So the zero of these shifts is unsure by about that much, and those from the blank were mostly more negative than the measured ones. This layer's mean shift is negative from the blank and positive from the stack with no layer, so the calculation doesn't show which way it moves a threshold.", "threshold_shift_of_all_cells_V": {"mean": -0.208, "standard_error": 0.063, "cells": 125, "mean_from_the_stack_with_no_layer": 0.048}, "r2SCAN": {"vacuum_step_hafnia_less_silica_eV": -0.994, "slab_gap_eV": 2.68, "highest_filled_state_shares": {"Si": 0.02, "O": 0.95, "Hf": 0.0, "Tb": 0.03, "W": 0.0}, "lowest_empty_state_shares": {"Si": 0.0, "O": 0.39, "Hf": 0.05, "Tb": 0.01, "W": 0.55}, "threshold_shift_V": -0.633, "largest_force_left_eV_per_angstrom": 0.094, "dopants": {"Tb": {"effective_coordination_number": 5.42, "oxygen_bond_angstrom": 2.286, "share_of_its_oxygens_on_Si": 0.37, "share_of_its_oxygens_on_Hf": 0.37}, "W": {"effective_coordination_number": 4.69, "oxygen_bond_angstrom": 1.846, "share_of_its_oxygens_on_Si": 0.16, "share_of_its_oxygens_on_Hf": 0.47}}, "Si_O_Si_bridges": 42, "oxygens_on_one_Si": 11, "O_O_bonds": 0}, "structure_from_the_learned_potentials": {"cell_angstrom": [10.5, 10.5, 30.0], "elements": "Si Si O O Si O O Si O Si Si Si O O O O Si Si O O O O Si O O O O O Si O Si O O O O O Si O Si O Si O O O O O O O O O Si O Si Si Si Si O Si O O O O O Si Si O O O O O O Si O O O O O O Hf O O O O O Hf O O Hf O Hf O O Hf O O O Hf Hf O Hf Hf O O Hf O O O O Hf Hf O Hf Hf Hf O O O O Hf O O O O O O O Hf O Hf Hf O O Hf O O O O Hf Hf Hf O Hf O O O Tb O O O O O O W O O O W Tb O W O W O O O Tb Tb O O O", "tags": "10011110111001011101001010100101101010011100011111101000111000010011101011221221211222222111112112122221121222212121111222111111212221212121112211111111111111111111111111", "positions_angstrom": [[9.186, 5.51, 17.714], [10.06, 7.42, 6.328], [2.42, 7.739, 7.467], [3.659, 8.15, 9.795], [8.283, 2.202, 11.504], [0.999, 3.269, 9.713], [6.144, 5.449, 10.321], [6.4, 3.985, 6.875], [5.512, 0.316, 10.679], [2.322, 3.165, 10.744], [6.026, 1.834, 13.726], [7.18, 6.887, 6.022], [9.618, 8.591, 7.38], [9.73, 5.694, 16.216], [2.889, 2.609, 8.391], [0.778, 9.56, 10.166], [0.088, 3.658, 12.758], [7.516, 4.74, 9.69], [6.654, 5.325, 5.932], [9.457, 4.854, 12.511], [2.307, 5.9, 5.671], [6.117, 7.909, 5.292], [5.958, 6.184, 11.796], [0.992, 3.598, 6.865], [3.617, 4.066, 10.184], [8.722, 7.001, 5.463], [10.091, 7.334, 11.959], [6.251, 1.048, 8.439], [8.091, 9.01, 7.745], [3.902, 6.267, 15.384], [3.432, 8.661, 8.317], [2.944, 1.624, 10.931], [5.751, 8.865, 16.703], [0.709, 1.144, 8.312], [7.736, 3.431, 10.605], [4.889, 4.062, 7.444], [8.997, 6.197, 11.682], [2.571, 5.163, 8.146], [4.986, 8.916, 5.917], [2.281, 7.529, 11.937], [1.381, 10.41, 9.074], [0.938, 8.854, 13.871], [0.806, 8.001, 5.424], [0.138, 6.085, 7.089], [6.625, 2.439, 6.294], [4.72, 1.636, 12.794], [8.098, 0.942, 10.523], [7.486, 6.519, 12.279], [9.794, 2.395, 12.055], [8.734, 5.771, 10.098], [3.599, 8.238, 11.408], [2.778, 10.134, 8.31], [0.959, 7.559, 12.915], [1.266, 2.675, 8.2], [3.678, 4.028, 8.511], [6.469, 0.862, 6.814], [4.994, 7.472, 11.808], [4.189, 0.727, 11.563], [1.943, 3.905, 17.349], [7.447, 4.266, 8.074], [7.717, 10.283, 6.758], [4.834, 8.659, 7.523], [3.55, 8.438, 5.23], [6.843, 0.287, 9.749], [1.484, 5.181, 6.92], [7.299, 7.582, 7.508], [1.603, 3.697, 12.114], [7.549, 9.41, 9.224], [7.336, 1.968, 12.791], [5.354, 0.035, 5.889], [6.118, 0.543, 14.735], [2.321, 7.546, 5.852], [0.669, 9.718, 19.227], [7.937, 0.774, 21.141], [3.794, 4.307, 24.719], [6.24, 7.802, 24.767], [5.769, 9.536, 19.295], [6.559, 6.05, 22.954], [7.676, 0.802, 23.234], [2.726, 6.052, 19.12], [3.838, 6.047, 22.758], [5.178, 0.875, 20.824], [10.485, 7.655, 20.501], [9.093, 9.549, 22.758], [7.677, 4.301, 23.24], [9.047, 7.802, 24.715], [3.793, 0.803, 24.71], [2.428, 7.799, 23.236], [6.235, 0.797, 24.759], [1.653, 4.252, 19.389], [3.274, 8.888, 18.943], [0.139, 4.31, 20.872], [9.499, 9.518, 20.67], [5.022, 4.054, 17.215], [9.041, 0.804, 24.711], [5.331, 7.778, 20.993], [1.589, 7.805, 19.195], [10.341, 6.05, 24.343], [10.481, 5.513, 18.723], [2.428, 4.301, 23.241], [5.093, 9.548, 24.338], [6.558, 2.552, 22.952], [1.313, 9.55, 22.956], [6.342, 4.538, 18.593], [0.013, 0.806, 20.904], [6.238, 4.297, 24.77], [1.649, 7.672, 17.146], [9.087, 2.555, 22.758], [5.09, 6.048, 24.346], [2.425, 0.802, 23.239], [3.838, 2.558, 22.76], [9.361, 5.886, 20.679], [7.679, 7.799, 23.24], [4.494, 2.774, 20.717], [1.309, 6.049, 22.949], [2.622, 0.576, 20.869], [5.225, 5.236, 12.983], [8.016, 7.693, 21.143], [9.338, 2.531, 20.616], [9.045, 4.307, 24.716], [3.841, 9.547, 22.754], [1.308, 2.55, 22.949], [2.677, 7.813, 21.123], [8.109, 4.28, 17.495], [2.849, 4.353, 21.119], [8.061, 4.31, 20.96], [3.518, 2.633, 17.026], [2.112, 0.843, 17.768], [10.34, 9.549, 24.345], [4.088, 6.196, 20.67], [0.99, 7.798, 24.766], [0.984, 0.802, 24.768], [5.09, 2.55, 24.345], [5.354, 4.646, 20.526], [0.988, 4.298, 24.766], [5.49, 6.496, 18.712], [3.797, 7.801, 24.708], [4.237, 9.52, 20.632], [10.339, 2.55, 24.343], [6.847, 7.914, 19.517], [6.53, 5.528, 15.458], [6.862, 0.824, 19.307], [6.564, 9.548, 22.946], [9.087, 6.052, 22.758], [8.509, 1.96, 18.983], [8.39, 4.174, 15.121], [8.252, 9.436, 19.18], [3.612, 9.772, 11.959], [6.039, 2.703, 19.327], [1.124, 6.252, 13.825], [3.556, 9.388, 15.953], [3.505, 3.798, 15.135], [8.619, 0.44, 16.052], [3.137, 2.658, 19.245], [0.138, 3.662, 14.371], [7.152, 0.428, 17.161], [1.483, 0.893, 19.44], [1.468, 5.132, 15.491], [4.864, 1.004, 17.752], [5.069, 0.017, 16.23], [8.658, 2.072, 15.332], [4.977, 4.91, 14.8], [8.509, 9.75, 14.829], [3.766, 1.271, 15.571], [0.55, 2.466, 19.242], [1.372, 9.45, 15.834], [4.059, 7.581, 17.173], [6.093, 3.206, 14.593], [10.214, 0.106, 16.776], [8.208, 6.381, 18.784]]}, "structure_after_r2SCAN": {"cell_angstrom": [10.5, 10.5, 30.0], "elements": "Si Si O O Si O O Si O Si Si Si O O O O Si Si O O O O Si O O O O O Si O Si O O O O O Si O Si O Si O O O O O O O O O Si O Si Si Si Si O Si O O O O O Si Si O O O O O O Si O O O O O O Hf O O O O O Hf O O Hf O Hf O O Hf O O O Hf Hf O Hf Hf O O Hf O O O O Hf Hf O Hf Hf Hf O O O O Hf O O O O O O O Hf O Hf Hf O O Hf O O O O Hf Hf Hf O Hf O O O Tb O O O O O O W O O O W Tb O W O W O O O Tb Tb O O O", "tags": "10011110111001011101001010100101101010011100011111101000111000010011101011221221211222222111112112122221121222212121111222111111212221212121112211111111111111111111111111", "positions_angstrom": [[9.295, 4.992, 17.471], [10.06, 7.42, 6.328], [2.42, 7.739, 7.467], [3.705, 8.124, 9.776], [8.38, 2.154, 11.383], [1.022, 3.27, 9.708], [6.166, 5.405, 10.278], [6.4, 3.985, 6.875], [5.527, 0.201, 10.632], [2.376, 3.103, 10.699], [6.127, 1.642, 13.561], [7.18, 6.887, 6.022], [9.618, 8.591, 7.38], [9.75, 5.422, 16.011], [2.889, 2.609, 8.391], [0.792, 9.544, 10.165], [0.174, 3.565, 12.672], [7.542, 4.719, 9.666], [6.654, 5.325, 5.932], [9.492, 4.74, 12.464], [2.307, 5.9, 5.671], [6.117, 7.909, 5.292], [5.986, 6.083, 11.774], [0.992, 3.598, 6.865], [3.66, 4.035, 10.17], [8.722, 7.001, 5.463], [10.13, 7.226, 11.905], [6.251, 1.048, 8.439], [8.091, 9.01, 7.745], [3.828, 5.887, 15.201], [3.432, 8.661, 8.317], [2.969, 1.544, 10.849], [5.973, 8.465, 16.122], [0.709, 1.144, 8.312], [7.799, 3.397, 10.539], [4.889, 4.062, 7.444], [9.026, 6.104, 11.658], [2.571, 5.163, 8.146], [4.986, 8.916, 5.917], [2.319, 7.416, 11.861], [1.381, 10.409, 9.078], [0.986, 8.703, 13.786], [0.806, 8.001, 5.424], [0.138, 6.085, 7.089], [6.625, 2.439, 6.294], [4.8, 1.602, 12.647], [8.147, 0.906, 10.408], [7.515, 6.394, 12.273], [9.898, 2.326, 11.905], [8.762, 5.737, 10.066], [3.637, 8.156, 11.39], [2.778, 10.134, 8.31], [1.003, 7.41, 12.845], [1.266, 2.675, 8.2], [3.678, 4.028, 8.511], [6.469, 0.862, 6.814], [5.018, 7.368, 11.814], [4.204, 0.642, 11.497], [2.032, 3.394, 17.087], [7.447, 4.266, 8.074], [7.717, 10.283, 6.758], [4.834, 8.659, 7.523], [3.55, 8.438, 5.23], [6.852, 0.248, 9.719], [1.484, 5.181, 6.92], [7.299, 7.582, 7.508], [1.696, 3.631, 12.076], [7.534, 9.364, 9.214], [7.442, 1.935, 12.669], [5.354, 0.035, 5.889], [6.271, 0.268, 14.416], [2.321, 7.546, 5.852], [0.912, 9.176, 18.878], [8.248, 0.189, 20.835], [4.136, 3.731, 24.425], [6.581, 7.225, 24.473], [5.983, 8.949, 18.9], [6.9, 5.473, 22.661], [8.017, 0.225, 22.94], [2.915, 5.487, 18.878], [4.18, 5.47, 22.464], [5.474, 0.304, 20.504], [10.753, 7.079, 20.18], [9.434, 8.973, 22.464], [8.018, 3.724, 22.947], [9.388, 7.226, 24.421], [4.134, 0.226, 24.416], [2.769, 7.222, 22.942], [6.576, 0.221, 24.466], [1.863, 3.697, 19.117], [3.497, 8.396, 18.633], [0.428, 3.773, 20.633], [9.754, 8.952, 20.35], [5.0, 3.549, 16.988], [9.382, 0.227, 24.417], [5.609, 7.231, 20.719], [1.861, 7.268, 18.925], [10.682, 5.473, 24.05], [10.594, 4.818, 18.439], [2.769, 3.724, 22.947], [5.434, 8.971, 24.044], [6.899, 1.975, 22.658], [1.654, 8.974, 22.662], [6.436, 3.989, 18.219], [0.308, 0.236, 20.585], [6.58, 3.72, 24.476], [1.804, 7.064, 16.902], [9.428, 1.978, 22.464], [5.431, 5.472, 24.052], [2.766, 0.225, 22.945], [4.179, 1.981, 22.466], [9.619, 5.311, 20.396], [8.021, 7.223, 22.946], [4.721, 2.19, 20.374], [1.65, 5.473, 22.655], [2.902, 0.008, 20.556], [5.304, 5.032, 12.884], [8.32, 7.167, 20.866], [9.583, 1.976, 20.325], [9.386, 3.731, 24.422], [4.182, 8.971, 22.46], [1.649, 1.974, 22.655], [2.988, 7.269, 20.823], [8.216, 3.788, 17.172], [3.154, 3.768, 20.822], [8.348, 3.725, 20.726], [3.548, 2.121, 16.68], [2.219, 0.345, 17.407], [10.681, 8.973, 24.051], [4.354, 5.624, 20.368], [1.331, 7.221, 24.472], [1.325, 0.225, 24.474], [5.431, 1.974, 24.051], [5.608, 4.064, 20.189], [1.329, 3.721, 24.472], [5.677, 5.979, 18.455], [4.138, 7.224, 24.415], [4.509, 8.965, 20.318], [10.68, 1.974, 24.049], [7.088, 7.357, 19.276], [6.445, 5.251, 15.488], [7.103, 0.27, 18.997], [6.905, 8.972, 22.653], [9.428, 5.475, 22.464], [8.71, 1.452, 18.702], [8.453, 3.903, 14.826], [8.481, 8.878, 18.878], [3.643, 9.694, 11.942], [6.217, 2.13, 18.948], [1.159, 6.079, 13.719], [3.662, 8.988, 15.742], [3.554, 3.422, 14.872], [8.704, 0.124, 15.729], [3.272, 2.039, 18.96], [0.2, 3.484, 14.269], [7.249, 0.025, 16.867], [1.722, 0.37, 19.148], [1.55, 4.992, 15.45], [4.906, 0.491, 17.412], [5.18, -0.391, 15.869], [8.754, 1.786, 15.073], [4.987, 4.571, 14.665], [8.611, 9.46, 14.484], [3.894, 0.86, 15.166], [0.753, 1.917, 18.967], [1.462, 9.03, 15.804], [4.401, 7.192, 16.874], [6.176, 2.957, 14.514], [10.251, -0.24, 16.524], [8.391, 5.833, 18.581]]}, "notes_on_the_results": {"known_limit": "Where our DFT code holds a lanthanide's 4f shell in the core, it uses pslibrary's PAW files with an added f projector. That projector was set by agreement with VASP, so a repeat in VASP isn't wholly independent. "}, "run_times": ["melt and quench of 2 cells with the learned potential PET-MAD, 64 runs (170 atoms): 2,822 to 5,839 s each on 4 vCPUs (AMD EPYC, Intel Xeon).", "r²SCAN relaxation in our DFT code, 128 runs (170 atoms): 163 to 1,241 s each on 16 vCPUs (AMD EPYC, Intel Xeon).", "HSE06 single point in our DFT code, 3 runs (170 atoms): 606 to 1,069 s each on 16 vCPUs (AMD EPYC, Intel Xeon)."]}